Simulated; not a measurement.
{"formula": "AuScS2", "space_group": "C2/c", "property": "orbital make-up of the electronic states", "method": {"name": "r²SCAN, with Löwdin's projections of the states", "program": "our DFT code", "known_error": "In our tests on 61 crystals, our DFT code and VASP agreed within 0.05 eV on a centre and 1 point on a share nine times in ten, but another choice of orbitals often changes a share by 10 to 60% of itself, and typically moves a centre by 0.1 eV, or by 0.3 for an early metal's d and 0.7 for a metal's p."}, "notes": ["Our DFT code projects the states on free atoms' orbitals, made orthogonal by Löwdin's method, and our own script averages over energy, so counts and shares are approximate.", "A shell's centre is the mean energy of the middle 80% of its filled states, over all its element's atoms, and its marks are the means around their 10% and 90% points. Its count includes its share of the bonds, so a formally empty shell has one too.", "Energies are from the valence-band top, and states are counted down to −12 eV, or −17 for Sc 3d and S 3p. A shell may have gaps between its marks, so its centre is a mean and needn't be a level. Weight in a distant band can pull a mark far out, and the centre too.", "The shares of the highest filled and the lowest empty state are means over any states that are degenerate with them. Those within 0.3 eV can differ, since a flatter band nearby can outweigh that state.", "The rest of the states lies in shells that aren't named, such as most elements' outer s, or in no orbital, as between the atoms. Most metals' empty p shells aren't projected on, so their neighbours' counts and shares take in part of that weight.", "The d shell of Sc is wide enough to take in part of the neighbours' states, so its weight in the filled states can be too high.", "These states are calculated without spin–orbit coupling, which would split Au 5d.", "The remaining notes are on the crystal's structure and ground state.", "The gap in r²SCAN is typically 20 to 30% too narrow, by our tests."], "structure": {"cell": {"a": 14.411, "b": 3.81, "c": 6.594, "beta": 105.76}, "sites": [["Au", "4a", 0, 0, 0], ["Sc", "4c", 0.25, 0.25, 0], ["S", "8f", 0.1519, 0.2444, 0.6105]], "relaxed_in": "r²SCAN", "starting_structure": "a calculated one from the Alexandria database"}, "values": {"filled_shells": {"Au 5d": {"electrons_per_atom": 9.6, "centre_eV": -2.84, "lower_mark_eV": -4.7, "upper_mark_eV": -1.3}, "Sc 3d": {"electrons_per_atom": 1.6, "centre_eV": null, "lower_mark_eV": null, "upper_mark_eV": -1.2}, "S 3p": {"electrons_per_atom": 4.8, "centre_eV": -2.96, "lower_mark_eV": -5.3, "upper_mark_eV": -1.0}}, "shares_within_0.3_eV_of_the_valence_band_top_percent": {"Au 5d": 40, "S 3p": 37, "Sc 3d": 4, "the rest": 18}, "shares_within_0.3_eV_of_the_conduction_band_bottom_percent": {"Sc 3d": 71, "S 3p": 6, "Au 5d": 1, "the rest": 22}, "shares_of_the_highest_filled_state_percent": {"S 3p": 64, "Au 5d": 25, "the rest": 10}, "shares_of_the_lowest_empty_state_percent": {"Sc 3d": 72, "S 3p": 3, "the rest": 25}}, "ground_state": {"method": "r²SCAN", "program": "our DFT code", "energy_above_hull_meV_per_atom": 43, "magnetic_order": "none"}, "notes_on_the_results": {"notes": ["Part of Sc 3d lies far down, among the s bands, which pull its lower mark down to −9.8 eV, and can pull its centre too, which comes out at −3.16 eV, so neither is given as a value."]}, "run_times": {"this_property": ["Our DFT code, r²SCAN single point with density of states (8 atoms, 196 k-points, 2,025-point k-mesh for the density of states): 25 s on 16 vCPUs (AMD EPYC)."]}}